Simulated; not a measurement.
{"formula": "V0.733Ta0.267B", "space_group": "Cmcm", "property": "random alloy", "of": {"alloy": "V1-xTaxB", "x": 0.267}, "method": {"name": "r²SCAN on a special quasirandom cell of 60 atoms, at 0 K and without the entropy of mixing", "program": "The DFT code, and icet 4.0 for the arrangement", "known_error": "We have no test on such alloys, and in our tests on eight alloys of two metals, the mixing energy missed the measured or fitted one by 17 meV per atom on average, and by 48 in Cu–Au."}, "notes": ["Neither end member was found to have moments, and the cell was calculated without spin.", "The formation energy is relative to bcc V, bcc Ta and α-rhombohedral B.", "Our list of phases has no other structure of this formula, so none was compared."], "structure": {"cell": {"a": 3.113, "b": 8.219, "c": 3.017}, "sites": [[{"V": 0.733, "Ta": 0.267}, "4c", 0, 0.1466, 0.25], ["B", "4c", 0, 0.4385, 0.25]], "relaxed_in": "r²SCAN", "starting_structure": "one between the relaxed VB and TaB, both begun in the structure of VB, which is a measured one from the Crystallography Open Database"}, "values": {"mixing_energy_meV_per_atom": 44.0, "interaction_parameter_eV_per_shared_site": 0.45, "formation_energy_eV_per_atom": -0.865, "density_g_per_cm3": 8.3, "volume_Å3_per_atom": 9.65, "volume_above_vegards_law_percent": 1.2}, "ground_state": {"method": "r²SCAN", "program": "dft", "energy_above_hull_meV_per_atom": 44}, "notes_on_the_results": {"notes": ["The mixing energy takes the end members on the cell's own k-points, and would be 43.9 meV per atom with them on their usual meshes. In our tests on small cells of metals, the k-points left errors of up to 4 meV per atom in the mixing energy.", "The structure is the supercell's average, in VB's symmetry, and the atoms lie up to 0.08 Å from its sites. A learned potential took the relaxation's first steps, and DFT finished it."]}, "run_times": {"this_property": ["r²SCAN single point, 14 runs: from 2 s (4 atoms, 864 k-points, light settings) to 30 s (4 atoms, 864 k-points, spin-polarised, light settings) on 4 vCPUs, summing to 2.5 min.", "r²SCAN single point, 4 runs: from 11 s (4 atoms, 2,700 k-points) to 7.6 min (60 atoms, 180 k-points) on 16 vCPUs (Intel Xeon), summing to 8.3 min.", "r²SCAN relaxation, 2 runs (4 atoms): 8 s (1,056 k-points, 5 steps) and 32 s (864 k-points, 6 steps) on 4 vCPUs.", "r²SCAN relaxation, 3 runs: from 16 s (4 atoms, 4,480 k-points, 6 steps) to 8.6 min (60 atoms, 80 k-points, 5 steps) on 16 vCPUs (AMD EPYC), summing to 9.3 min.", "r²SCAN single point with band energies, 2 runs (4 atoms): 17 s (1,200 k-points, bands at 876 k-points) and 18 s (972 k-points, bands at 704 k-points) on 4 vCPUs.", "The learned potential PET-MAD, first guess at the structure, which DFT may not use (4 atoms): 10 s on 4 vCPUs (AMD EPYC).", "The learned potential PET-MAD, relaxations of the shaken end members, with the choice of their supercell (60 atoms): 25 s on 4 vCPUs (AMD EPYC).", "icet and the learned potential PET-MAD, search for a special quasirandom structure, and its relaxation to start DFT from (60 atoms): 32 s on 4 vCPUs (AMD EPYC).", "Together these used 5.0 vCPU-hours.", "Its runs, timed or not, include those on its pure end members."]}}